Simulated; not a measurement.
{"formula": "HgAu2F8", "space_group": "P4/mcc", "property": "dielectric response", "method": {"name": "r²SCAN perturbation theory, at 0 K", "program": "dft", "known_error": "In our tests against measurements, in r²SCAN, electronic permittivities under 5, in transition metals' compounds, were typically 10% off (4 crystals), and static ones under 20 were 4% off (85, mostly measured at room temperature)."}, "notes": ["The indices and the reflectance, at normal incidence, hold well below the gap and above the vibrations, and the polarisability is by Clausius and Mossotti's relation. A single permittivity is a mean over directions, and the single index and the reflectance follow from the mean electronic permittivity. The principal indices are listed lowest first, and the birefringence is their spread.", "Tensors have x along a and y in the plane of a and b, and a Born tensor is that of the atom at its site's listed position, with a row for each direction of the field.", "The listed frequencies are harmonic, at Γ and transverse, with each degenerate set given once. Stability away from Γ wasn't calculated.", "The values leave out spin–orbit coupling.", "The remaining notes are on the crystal's structure and ground state.", "In our tests on compounds of Rh, Ir, Pd, Pt or Au with oxygen or a halogen, the gap in r²SCAN was typically 30 to 50% narrower than HSE06's, which may itself be too wide.", "With spin–orbit coupling a gap in r²SCAN is usually too narrow, so it needn't be nearer the real one than the gap without."], "caution": "The crystal's structure or ground state is in some doubt; see the notes after the results.", "values": {"static_permittivity": 5.29, "electronic_permittivity": 2.93, "ionic_permittivity": 2.36, "refractive_index": 1.71, "principal_refractive_indices": [1.677, 1.677, 1.78], "birefringence": 0.103, "reflectance_below_the_gap": 0.069, "electronic_polarisability_Å3_per_formula_unit": 16.4, "static_permittivity_tensor": [[4.89, 0, 0], [0, 4.89, 0], [0, 0, 6.09]], "electronic_permittivity_tensor": [[2.81, 0, 0], [0, 2.81, 0], [0, 0, 3.17]], "born_charges_e": [{"site": "Hg", "mean": 2.94, "tensor": [[2.76, 0, 0], [0, 2.76, 0], [0, 0, 3.31]]}, {"site": "Au", "mean": 2.39, "tensor": [[1.71, -0.61, 0], [-1.35, 2.72, 0], [0, 0, 2.75]]}, {"site": "F", "mean": -0.97, "tensor": [[-0.62, 0.29, -0.22], [0.33, -1.18, 0.75], [-0.27, 0.69, -1.1]]}], "infrared_active_frequencies_cm-1": [46, 70, 88, 94, 120, 226, 239, 242, 267, 274, 289, 552, 566, 582], "permittivity_that_each_adds": [0.02, 0.29, 0.26, 0.69, 0.2, 0.02, 0.08, 0.08, 0.02, 0.03, 0.13, 0.23, 0.22, 0.07], "other_optical_frequencies_cm-1": [39, 46, 54, 76, 79, 87, 98, 147, 150, 162, 203, 204, 212, 214, 215, 223, 223, 225, 226, 240, 253, 259, 282, 528, 549, 555, 560, 567, 569, 570, 579, 632], "highest_polar_longitudinal_frequency_cm-1": 625}, "structure": {"cell": {"a": 5.786, "c": 10.452}, "sites": [["Hg", "2a", 0, 0, 0.25], ["Au", "4e", 0, 0.5, 0], ["F", "16n", 0.152, 0.3131, 0.1286]], "relaxed_in": "r²SCAN", "starting_structure": "a measured one from the Crystallography Open Database"}, "ground_state": {"method": "r²SCAN", "program": "dft", "energy_above_hull_meV_per_atom": 0, "magnetic_order": "none"}, "notes_on_the_results": {"notes": ["Of the 2.36 that the ions add to the mean permittivity, 0.69 comes from the vibration at 94 cm⁻¹ (kinetic energy 70% Hg, 18% Au and 13% F), 0.29 from that at 70 cm⁻¹ (62% Au, 25% Hg and 14% F) and 0.26 from that at 88 cm⁻¹ (81% Au and 18% F). The polar vibrations' mean frequency, weighted by what each adds and taken over inverse squares, is 110 cm⁻¹.", "The lowest optical vibration's kinetic energy is 52% F and 48% Hg, and the highest one's 85% F and 15% Au.", "The structure's symmetry forbids piezoelectricity.", "The remaining notes are on the crystal's structure and ground state.", "Learned potentials relaxed some other structures of this formula and put them higher, and DFT didn't calculate them, so one may still be lower."]}, "run_times": {"this_property": ["r²SCAN DFPT Γ-point phonons, permittivity and Born charges with their ground state (22 atoms, 75 k-points, further k-points of its own for the field's response): 1.8 min on 16 vCPUs (Intel Xeon)."]}}